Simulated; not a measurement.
{"formula": "LiTlPbF4", "space_group": "P2_1/m", "property": "effective masses", "method": {"name": "r²SCAN without spin–orbit coupling or phonons, as the bare bands' conductivity masses, averaged over each edge's carriers at 300 K", "program": "The DFT code and BoltzTraP2 26.3.1"}, "notes": ["A carrier's mass is the harmonic mean over directions.", "The distance to the next band is the least at one k-point, among the states within 0.1 eV of the edge.", "Spin–orbit coupling on its heavy atoms can change the masses markedly.", "Coordinates of k are in the reciprocal axes of the conventional cell.", "The remaining notes are on the crystal's structure and ground state.", "Without spin–orbit coupling, the gap in r²SCAN of a halide of Tl or Pb is typically about 10% too narrow.", "With spin–orbit coupling a gap in r²SCAN is usually too narrow, so it needn't be nearer the real one than the gap without."], "caution": "Some of these results are doubtful; see the notes after them.", "structure": {"cell": {"a": 5.622, "b": 5.773, "c": 7.705, "beta": 106.64}, "sites": [["Li", "2e", 0.1438, 0.25, 0.271], ["Tl", "2e", 0.377, 0.25, 0.8809], ["Pb", "2e", 0.7051, 0.25, 0.466], ["F", "2e", 0.1718, 0.25, 0.5242], ["F", "2e", 0.8066, 0.25, 0.1848], ["F", "4f", 0.3695, 0.0108, 0.2791]], "relaxed_in": "r²SCAN", "starting_structure": "a calculated one from the Alexandria database"}, "values": {"electron_mass_mₑ": 1.1, "electron_masses_by_direction_mₑ": {"along b": 0.78, "at 12° from c": 1.1, "at 12° from the normal to the bc plane": 1.8}, "electron_density_of_states_mass_mₑ": 2.5, "effective_density_of_conduction_states_at_300_K_per_cm3": 9.9e+19, "conduction_bottom_at": "near k = (0.44, 0.3, −0.53)", "distance_to_the_next_conduction_band_eV": 0.08, "hole_mass_mₑ": 4.6, "hole_masses_by_direction_mₑ": {"along b": 2.9, "at 4° from c": 3.7, "at 4° from the normal to the bc plane": 30}, "hole_density_of_states_mass_mₑ": 11, "effective_density_of_valence_states_at_300_K_per_cm3": 9e+20, "valence_top_at": "near k = (0.01, 0.47, 0.01)", "distance_to_the_next_valence_band_eV": 0.0}, "ground_state": {"method": "r²SCAN", "program": "dft", "energy_above_hull_meV_per_atom": 63, "magnetic_order": "none"}, "notes_on_the_results": {"notes": ["HSE06 puts the valence top at zone-boundary point k = (0.5, 0, 0), so the holes' masses may differ from these."], "on_the_method": {"known_error": "We have no test on bands as narrow as its holes', whose masses depend strongly on the functional, and whose real carriers often hop as small polarons."}}, "run_times": {"this_property": ["r²SCAN single point with band energies, 5 runs (14 atoms, 40 k-points): from 6 s (bands at 74 k-points) to 18 s (bands at 320 k-points) on 16 vCPUs (Intel Xeon), summing to 69 s.", "r²SCAN single point with band energies (14 atoms, 40 k-points, bands at 2 k-points): 11 s on 4 vCPUs (Intel Xeon).", "BoltzTraP2, band interpolation and Boltzmann transport (14 atoms, 8 bands, 578 irreducible k-points): 7 s on 4 vCPUs (AMD EPYC).", "Together these used 20 vCPU-minutes."]}}